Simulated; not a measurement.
{"material": "amorphous SiO₂/largely crystalline HfO₂ with an oxide layer of 75% Pm and 25% Pb", "family": "dipole layers between amorphous silica and largely crystalline hafnia", "design": {"dopant": "Pm", "codopant": "Pb", "share": 25}, "added_cations_1e14_per_cm2": {"Pb": 1.81, "Pm": 5.44}, "method": "Learned potentials made this structure. NEP89 quenched the two films, and PET-MAD relaxed them, and then, with every mass set to 25 u, melted the middle of the stack at 5000 K, held it at 3200 K for 4.5 ps, cooled it to 1400 K in 9 ps and then to 100 K, and relaxed it. r²SCAN in our DFT code at 500 eV (PAW, Γ point, dipole correction) then relaxed it for up to 12 steps, towards 0.12 eV/Å. Atoms tagged 0 stayed where the potentials put them, and those tagged 2 moved as one body. The undoped stacks' and crystalline oxides' values were calculated beforehand in our DFT code, with the same PAW files. A threshold shift is the vacuum step of a blank, which is the same stack with a layer of HfO₂, less this stack's. The learned potential is poor for open 4f shells, so it melted La in place of Pm, and only the DFT relaxation tells the two apart. There Pm is trivalent, with its 4f electrons held in the core, so their levels are left out of the gap.", "check_against_measurements": "This method missed its check: for six elements, differences between mean shifts were 0.32 V off, where 0.25 was allowed and predicting no change gives 0.44. That supports a large change's direction, and not its size. The other quantities are unchecked. No measured shift was compared for Pb. No measured shift was compared for Pm.", "limits": "There is no silicon channel, gate metal or fixed charge, and the layer was put at the interface by hand. The potentials have no explicit long-range electrostatics. PET-MAD's energies favour large dipoles more than r²SCAN's do, so it probably exaggerates differences between layers. The slab's free faces can set its gap. The melt's height is fixed by an assumed volume for each oxide, which the added thickness mostly repeats.", "note": "This is one small glass. Its step scatters from glass to glass by 0.6 to 1.2 V, depending on the layer, so only the mean of many is a prediction. A state's shares are as our DFT code divides it among the atoms, and another division would give other shares.", "caution": "Some of these results are doubtful; see the notes after them.", "zero_of_the_shifts": "The blank only adds HfO₂ to HfO₂, which should shift nothing, yet its vacuum step lies 0.26 ± 0.05 V from that of the stack with no layer, for an unknown cause. So the zero of these shifts is unsure by about that much, and those from the blank were mostly more negative than the measured ones.", "threshold_shift_of_all_cells_V": {"mean": -0.621, "standard_error": 0.069, "cells": 128, "mean_from_the_stack_with_no_layer": -0.356}, "r2SCAN": {"vacuum_step_hafnia_less_silica_eV": -0.544, "slab_gap_eV": 3.839, "highest_filled_state_shares": {"O": 0.76, "Si": 0.01, "Hf": 0.03, "Pm": 0.01, "Pb": 0.2}, "lowest_empty_state_shares": {"O": 0.45, "Si": 0.01, "Hf": 0.1, "Pm": 0.04, "Pb": 0.4}, "threshold_shift_V": -0.19, "largest_force_left_eV_per_angstrom": 0.065, "dopants": {"Pb": {"effective_coordination_number": 3.3, "oxygen_bond_angstrom": 2.328, "share_of_its_oxygens_on_Si": 0.29, "share_of_its_oxygens_on_Hf": 0.86}, "Pm": {"effective_coordination_number": 5.2, "oxygen_bond_angstrom": 2.356, "share_of_its_oxygens_on_Si": 0.43, "share_of_its_oxygens_on_Hf": 0.7}}, "Si_O_Si_bridges": 40, "oxygens_on_one_Si": 16, "O_O_bonds": 0}, "structure_from_the_learned_potentials": {"cell_angstrom": [10.5, 10.5, 30.0], "elements": "O O Si O O O O O O O Si O O O Si Si O O Si Si O O Si Si O O Si O Si Si O Si Si Si Si Si O Si Si O Si O Si O O O O O Si O O O O O O Si O O O O O O O Si O O Si O O O O O O Hf Hf Hf O O O Hf O O O O O Hf O O O Hf Hf Hf O O O Hf O O O O O Hf O O O O O O O Hf O O O O Hf O Hf O O Hf Hf O O O Hf O O O O O Hf O Hf Hf Hf Hf O Hf O O O Hf O Hf Pm O O O Pm O O O Pb Pm O Pm O O O Pb Pm Pm O", "tags": "1010001011010010111101101000001110001111111110101111000010000010000101112211222121112211111212222121121221212212111112122111222222211112111222211111111111111111111", "positions_angstrom": [[8.608, 8.683, 10.415], [10.096, 2.97, 6.39], [0.947, 7.981, 15.074], [10.276, 7.886, 8.513], [8.275, 9.634, 7.87], [0.673, 5.413, 7.632], [8.334, 5.162, 10.601], [6.567, 9.819, 5.725], [1.081, 6.333, 10.097], [2.272, 8.485, 14.316], [7.968, 6.648, 6.739], [6.234, 5.46, 13.812], [10.433, 0.871, 7.934], [6.603, 4.826, 8.731], [7.34, 6.676, 14.042], [10.237, 1.318, 6.38], [5.973, 1.467, 11.978], [7.712, 3.004, 13.198], [7.029, 2.677, 11.789], [1.417, 5.008, 10.987], [8.426, 7.992, 5.883], [3.552, 2.342, 11.499], [4.648, 1.802, 15.521], [3.906, 7.888, 8.289], [4.222, 7.477, 12.431], [9.047, 0.356, 5.755], [1.273, 0.52, 8.765], [5.052, 3.951, 6.909], [8.095, 9.594, 6.257], [8.754, 8.41, 8.821], [6.117, 3.956, 11.234], [5.11, 7.853, 11.14], [3.099, 2.712, 9.973], [2.573, 0.771, 6.226], [4.541, 2.48, 7.36], [5.128, 10.182, 6.39], [3.825, 10.362, 12.479], [9.703, 9.96, 13.904], [7.825, 8.709, 11.856], [6.258, 8.951, 11.463], [6.743, 5.174, 10.295], [6.707, 7.856, 14.948], [4.406, 1.324, 12.465], [2.664, 4.275, 10.166], [1.936, 5.414, 12.426], [2.347, 10.496, 7.661], [3.144, 7.396, 17.115], [4.578, 6.407, 8.14], [9.24, 3.821, 10.337], [0.124, 4.012, 11.15], [5.855, 6.439, 10.725], [8.292, 2.552, 10.762], [7.896, 7.128, 8.308], [5.435, 1.147, 7.072], [3.135, 2.264, 6.564], [9.962, 4.317, 7.352], [0.839, 8.728, 16.55], [4.354, 2.448, 8.967], [2.32, 7.533, 8.05], [6.473, 6.124, 6.382], [8.878, 5.3, 6.629], [1.109, 0.936, 5.545], [4.165, 8.318, 9.868], [0.96, 6.769, 8.525], [9.624, 3.639, 8.799], [4.681, 8.892, 7.275], [5.628, 5.337, 7.532], [1.823, 1.931, 9.415], [3.78, 10.468, 5.466], [7.894, 7.274, 12.621], [10.166, 8.385, 14.147], [1.161, 9.993, 9.974], [5.791, 5.677, 22.523], [7.046, 2.175, 24.105], [7.409, 3.883, 14.891], [5.212, 2.256, 20.321], [8.514, 5.679, 22.71], [5.792, 2.175, 22.523], [5.754, 0.426, 24.48], [2.406, 5.588, 16.421], [5.752, 7.432, 24.479], [3.747, 5.715, 15.008], [3.216, 1.867, 19.393], [4.454, 7.492, 20.869], [0.499, 3.927, 24.471], [9.63, 7.427, 22.998], [9.386, 0.048, 15.405], [9.78, 7.337, 20.845], [6.862, 3.449, 20.309], [5.689, 9.059, 20.283], [10.316, 10.375, 17.315], [7.048, 9.174, 24.105], [0.54, 6.341, 18.078], [3.266, 2.178, 22.719], [5.794, 9.172, 22.521], [9.628, 3.927, 22.997], [0.5, 0.426, 24.472], [8.694, 9.025, 17.985], [8.516, 9.176, 22.711], [4.192, 3.932, 20.893], [9.004, 1.227, 17.927], [4.378, 7.43, 23.009], [1.412, 1.008, 17.71], [8.195, 7.425, 24.528], [2.94, 3.927, 24.531], [7.252, 7.727, 20.386], [5.752, 3.929, 24.48], [9.338, 4.28, 21.0], [8.193, 3.927, 24.523], [1.791, 9.176, 24.105], [8.705, 5.554, 19.004], [0.498, 7.427, 24.472], [6.047, 2.602, 15.709], [0.37, 9.337, 19.14], [7.328, 5.548, 20.42], [5.334, 9.411, 18.285], [3.922, 0.453, 18.005], [0.542, 5.671, 22.515], [5.746, 5.714, 19.284], [1.792, 5.675, 24.104], [7.047, 5.677, 24.104], [2.035, 6.629, 20.023], [4.614, 0.342, 20.918], [9.791, 0.327, 20.892], [9.629, 0.428, 22.999], [3.264, 9.18, 22.719], [2.939, 0.428, 24.534], [3.264, 5.679, 22.717], [0.538, 2.175, 22.517], [8.195, 0.426, 24.526], [4.38, 0.428, 23.01], [2.911, 9.558, 19.097], [0.121, 5.587, 20.026], [1.779, 7.95, 18.485], [8.892, 9.062, 20.051], [4.38, 3.93, 23.008], [8.986, 3.246, 15.76], [2.01, 2.984, 18.084], [3.122, 4.752, 18.237], [0.541, 9.172, 22.517], [8.512, 2.176, 22.711], [1.793, 2.177, 24.103], [2.938, 7.427, 24.532], [3.914, 5.685, 19.965], [8.878, 2.32, 19.922], [4.231, 2.072, 13.944], [0.666, 3.626, 19.354], [8.418, 5.72, 14.804], [1.703, 0.208, 20.665], [4.818, 0.191, 15.93], [5.597, 1.534, 18.482], [7.297, 10.353, 20.007], [9.031, 6.703, 17.044], [7.097, 0.121, 17.22], [8.413, 9.838, 12.867], [4.132, 5.036, 12.835], [0.899, 6.409, 15.366], [0.432, 0.18, 13.172], [1.409, 3.811, 16.33], [0.254, 3.01, 14.59], [4.422, 8.142, 15.078], [1.868, 9.246, 11.989], [3.552, 2.162, 16.644]]}, "structure_after_r2SCAN": {"cell_angstrom": [10.5, 10.5, 30.0], "elements": "O O Si O O O O O O O Si O O O Si Si O O Si Si O O Si Si O O Si O Si Si O Si Si Si Si Si O Si Si O Si O Si O O O O O Si O O O O O O Si O O O O O O O Si O O Si O O O O O O Hf Hf Hf O O O Hf O O O O O Hf O O O Hf Hf Hf O O O Hf O O O O O Hf O O O O O O O Hf O O O O Hf O Hf O O Hf Hf O O O Hf O O O O O Hf O Hf Hf Hf Hf O Hf O O O Hf O Hf Pm O O O Pm O O O Pb Pm O Pm O O O Pb Pm Pm O", "tags": "1010001011010010111101101000001110001111111110101111000010000010000101112211222121112211111212222121121221212212111112122111222222211112111222211111111111111111111", "positions_angstrom": [[8.621, 8.698, 10.397], [10.096, 2.97, 6.39], [1.056, 8.221, 14.828], [10.276, 7.886, 8.513], [8.275, 9.634, 7.87], [0.673, 5.413, 7.632], [8.32, 5.126, 10.628], [6.567, 9.819, 5.725], [1.039, 6.317, 10.098], [2.39, 8.755, 14.125], [7.968, 6.648, 6.739], [6.444, 5.288, 13.6], [10.433, 0.871, 7.934], [6.603, 4.826, 8.731], [7.386, 6.587, 13.949], [10.237, 1.318, 6.38], [5.938, 1.37, 11.645], [7.658, 2.799, 13.034], [7.004, 2.58, 11.612], [1.435, 4.981, 10.936], [8.426, 7.992, 5.883], [3.522, 2.462, 11.461], [4.942, 1.871, 15.317], [3.906, 7.888, 8.289], [4.292, 7.481, 12.442], [9.047, 0.356, 5.755], [1.273, 0.52, 8.765], [5.052, 3.951, 6.909], [8.095, 9.594, 6.257], [8.754, 8.41, 8.821], [6.084, 3.896, 11.16], [5.114, 7.845, 11.115], [3.08, 2.758, 9.92], [2.573, 0.771, 6.226], [4.541, 2.48, 7.36], [5.128, 10.182, 6.39], [3.756, 10.51, 12.428], [9.604, 10.189, 13.786], [7.831, 8.711, 11.822], [6.27, 8.928, 11.419], [6.734, 5.141, 10.298], [6.667, 7.734, 14.807], [4.452, 1.416, 12.316], [2.606, 4.303, 9.978], [2.042, 5.233, 12.372], [2.347, 10.496, 7.661], [3.266, 7.664, 16.834], [4.578, 6.407, 8.14], [9.236, 3.8, 10.328], [0.124, 3.984, 11.147], [5.83, 6.394, 10.742], [8.286, 2.503, 10.615], [7.896, 7.128, 8.308], [5.435, 1.147, 7.072], [3.135, 2.264, 6.564], [9.962, 4.317, 7.352], [0.887, 8.954, 16.29], [4.354, 2.448, 8.967], [2.32, 7.533, 8.05], [6.473, 6.124, 6.382], [8.878, 5.3, 6.629], [1.109, 0.936, 5.545], [4.188, 8.318, 9.851], [0.96, 6.769, 8.525], [9.624, 3.639, 8.799], [4.681, 8.892, 7.275], [5.628, 5.337, 7.532], [1.819, 1.919, 9.417], [3.78, 10.468, 5.466], [7.992, 7.289, 12.585], [10.367, 8.701, 13.791], [1.124, 9.994, 9.962], [6.027, 5.904, 22.175], [7.282, 2.402, 23.756], [7.733, 3.779, 14.69], [5.42, 2.471, 20.003], [8.75, 5.906, 22.362], [6.028, 2.402, 22.174], [5.99, 0.653, 24.131], [2.452, 5.807, 16.183], [5.988, 7.658, 24.131], [3.87, 5.949, 14.819], [3.382, 2.06, 19.108], [4.662, 7.699, 20.529], [0.735, 4.154, 24.123], [9.866, 7.654, 22.65], [9.2, 0.055, 15.305], [9.995, 7.525, 20.489], [7.088, 3.642, 19.937], [5.899, 9.265, 19.993], [10.402, 10.618, 17.1], [7.284, 9.4, 23.756], [0.775, 6.508, 17.701], [3.502, 2.405, 22.371], [6.03, 9.399, 22.173], [9.864, 4.154, 22.648], [0.736, 0.653, 24.124], [8.832, 9.292, 17.787], [8.752, 9.403, 22.363], [4.416, 4.162, 20.546], [9.126, 1.514, 17.665], [4.614, 7.657, 22.661], [1.563, 1.183, 17.449], [8.431, 7.652, 24.18], [3.176, 4.154, 24.183], [7.461, 7.936, 20.092], [5.988, 4.156, 24.132], [9.54, 4.503, 20.65], [8.429, 4.154, 24.175], [2.027, 9.403, 23.756], [8.913, 5.792, 18.64], [0.734, 7.654, 24.124], [6.406, 2.523, 15.606], [0.534, 9.578, 18.877], [7.545, 5.762, 20.072], [5.536, 9.588, 18.013], [4.126, 0.599, 17.76], [0.778, 5.898, 22.167], [5.963, 5.924, 18.933], [2.028, 5.902, 23.755], [7.283, 5.904, 23.756], [2.226, 6.815, 19.69], [4.809, 0.552, 20.578], [10.019, 0.614, 20.556], [9.865, 0.655, 22.65], [3.5, 9.406, 22.371], [3.176, 0.654, 24.186], [3.5, 5.906, 22.369], [0.775, 2.402, 22.169], [8.431, 0.652, 24.178], [4.616, 0.655, 22.662], [3.081, 9.742, 18.855], [0.323, 5.761, 19.655], [1.925, 8.184, 18.224], [9.081, 9.3, 19.818], [4.616, 4.156, 22.659], [9.458, 3.129, 15.112], [2.199, 3.145, 17.747], [3.292, 4.936, 17.935], [0.777, 9.399, 22.169], [8.748, 2.403, 22.362], [2.029, 2.403, 23.755], [3.174, 7.654, 24.184], [4.132, 5.895, 19.612], [9.076, 2.532, 19.662], [4.541, 2.236, 13.76], [0.799, 3.774, 18.979], [8.497, 5.727, 14.79], [1.873, 0.476, 20.295], [5.044, 0.252, 15.676], [5.78, 1.71, 18.197], [7.491, 10.601, 19.761], [9.177, 7.017, 16.736], [7.251, 0.331, 17.034], [8.35, 9.935, 12.757], [4.272, 5.163, 12.782], [0.994, 6.646, 15.035], [0.255, 0.637, 13.145], [1.678, 3.971, 15.975], [0.78, 3.088, 14.01], [4.494, 8.273, 14.898], [1.714, 9.699, 12.079], [3.793, 2.264, 16.375]]}, "notes_on_the_results": {"known_limit": "Where our DFT code holds a lanthanide's 4f shell in the core, it uses pslibrary's PAW files with an added f projector. That projector was set by agreement with VASP, so a repeat in VASP isn't wholly independent. "}, "run_times": ["melt and quench of 2 cells with the learned potential PET-MAD, 64 runs (163 atoms): 2,333 to 4,987 s each on 4 vCPUs (AMD EPYC, Intel Xeon).", "r²SCAN relaxation in our DFT code, 128 runs (163 atoms): 156 to 1,598 s each on 16 vCPUs (AMD EPYC, Intel Xeon).", "HSE06 single point in our DFT code, 4 runs (163 atoms): 1,265 to 1,348 s each on 16 vCPUs (AMD EPYC, Intel Xeon)."]}